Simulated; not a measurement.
{"stack_from_the_bottom_up": "Rh(111) | 1 atomic plane of Ti(0001) | Rh(111)", "subject": "The electrical resistance and the adhesion of a thin crystalline layer between two conductors, as at the floor of a via in a chip's wiring.", "series": ["Conductors on both sides of 1 atomic plane of Ti(0001) (what changes is the conductor, and with it the match of the lattices)", "Films of Ti(0001) between two crystals of Rh(111) (what changes is the film's thickness)"], "method": {"structure": "Plane-wave PAW r²SCAN in our DFT code, at 0 K, with a smooth cutoff centred on 450 eV and no spin–orbit coupling. The slab has 173 atoms and 99 Å², with vacuum beyond it and a dipole correction. Its crystals share one plane lattice, at which each bulk was relaxed along the normal. Each lead's outer planes keep that bulk's spacing, and the upper ones move as one block. The rest was relaxed with 8 k-points in the plane and 0.2 eV of Gaussian smearing, without spin.", "search": "The learned potentials PET-MAD-XS and PET-MAD proposed forms, in 360 relaxations and short anneals. Those varied each crystal's translation and twin, and the number of each lead's atoms at its face (by whole formula units), which come from or go to its bulk. 2 of 2 independent searches ended within 0.01 J/m² of PET-MAD's lowest. r²SCAN relaxed 7 forms, and the lowest that kept both leads' crystals whole is given, whose start PET-MAD had put 0.02 J/m² over its own. The faces, their terminations and orientation, and the repeat were chosen, and not searched. The interfaces were kept sharp, so mixing and reaction weren't tried.", "resistance": "Landauer transmission at zero bias between two semi-infinite perfect crystals, from plane-wave PAW DFT in our DFT code, in r²SCAN, PBEsol and LAK (the meta-GGA of Lebeda, Aschebrock and Kümmel), all on one structure. The junction's potential comes from a slab of 333 atoms, with about 15 Å or more of each crystal, k-points that span 38 Å or more, a Gaussian smearing of 0.1 eV and no search for lower electronic states. Each crystal's potential comes from a bulk run of its own. The plane waves fade out smoothly around 450 eV in r²SCAN, 360 eV in PBEsol and 570 eV in LAK. The conductance per area, G, is averaged over the electrons' energies at 300 K, with the atoms at rest, and is summed over 52 inequivalent k-points in r²SCAN, on a fixed mesh of 10×10. With G₁ and G₂ the perfect crystals' ballistic conductances, the specific resistance is 1/G − (1/G₁ + 1/G₂)/2, a formula that takes the arriving electrons' directions to be randomised. 1 fΩ m² is 10⁻¹⁵ Ω m².", "adhesion": "The work of adhesion parts two materials. A bare lead is left with a perfect, pure face, for which any atoms come from or go to its bulk, and a film stays on its other side. The stack has the same layers from both ends, so only its upper side was parted. Each half keeps the stack's plane lattice, and was shaken and relaxed by r²SCAN, with no search for reconstructions. The energies are single points with 16 k-points and 0.15 eV of smearing, extrapolated to none, each with a search for lower electronic states, which tries other magnetic orders in r²SCAN only. PBEsol and RPBE use r²SCAN's structures, scaled evenly to their own mean volume of the two leads."}, "checks_and_errors": {"resistance": "This method missed its lab check. On sharp joins of 27 pairs of elemental metals, the main method differed from the resistances measured in cold, mostly sputtered multilayers by a factor of 1.8 on average, with 16 too high, and several off by over threefold. A magnet counted by a quarter of the sum of its two spins' resistances. Without the 4 pairs that mix most in those samples the mean factor was 1.6. Where two pairs' measurements differ by over 75%, it ordered them rightly 83% of the time. Through a layer of h-BN it was many orders of magnitude under the one measurement, whose transferred sheet may not have been in clean contact. We found no usable measurement for a conducting liner, a residue or a compound's join. As a second code, SIESTA with TBtrans repeated 88 of our smaller junctions in PBEsol, on the same structures and by the same formula. Of those, 53 had a liner or residue, and 81 were drawn at random. It gave no result on 2 more. It hadn't finished 2 more. Our DFT code's whole resistance differed from SIESTA's by a median 1.9%, and by at most 17%.", "adhesion": "Works of adhesion missed our lab check, on 12 similar pairs, nearly all with Cu. Clean cells at 0 K differed from the measurements, most of which were made hot, by 99% of their size on average (10 too high).", "our_tests_of_these_stacks": "In 12 stacks, longer leads with refined k-points moved the resistance by under 4%, but by 9% through graphene. In eight, denser k-points moved the work by under 1%. Relaxing 4 Å more of each lead moved the work by up to 3%, and the resistance by up to 4% in six joins and by 5, 9 and 21% through three crystalline films. In 11 such stacks drawn at random, a search of twice the effort from another seed found a form over 0.01 J/m² lower once, by 0.08 J/m². The match matters more: Mo(001) | TiN(001) | Mo(001) had about three times the resistance and twice the adhesion with Mo[100] along TiN[110], atom for atom, as with their cube axes aligned, at 8:9 cells.", "limits": "The film has no vacancies or grain boundaries, and its atoms are at rest, so it lacks a real film's own resistivity, and its resistance needn't rise with its thickness. A real liner is often amorphous, off its formula or oxidised. A small repeat has no widely spaced misfit dislocations, and fixes the crystals' orientation and strain."}, "layers_in_r²SCAN": {"lower Rh": {"crystal": "fcc", "surface_cells": 16, "principal_strains_in_the_plane_percent": [-0.5, -0.5], "strain_along_the_normal_percent": 0.3}, "Ti": {"crystal": "hcp", "surface_cells": 13, "principal_strains_in_the_plane_percent": [1.0, 1.0], "height_from_its_lowest_atom_to_its_highest_A": 0.0, "mean_and_largest_distance_of_an_atom_from_its_crystal's_site_A": [0.24, 0.42], "least_angle_between_its_closest_rows_and_those_of_the_crystal_below_deg": 14}, "upper Rh": {"crystal": "fcc", "surface_cells": 16, "principal_strains_in_the_plane_percent": [-0.5, -0.5], "strain_along_the_normal_percent": 0.3, "least_angle_between_its_closest_rows_and_those_of_the_crystal_below_deg": 14, "orientation": "the lower lead's, turned by 180° about the normal"}, "atoms_added_to_the_lower_and_the_upper_lead's_perfect_face": [0, 0]}, "resistance": {"by_method": {"r²SCAN": {"specific_resistance_fOhm_m2": 0.855, "conductance_per_fOhm_m2": 0.7665, "perfect_crystal's_ballistic_conductance_per_fOhm_m2": 2.22, "percent_of_channels_reflected": 65.5, "change_in_the_resistance_on_every_other_k_point_percent": -1.0}, "PBEsol": {"specific_resistance_fOhm_m2": 0.806, "conductance_per_fOhm_m2": 0.7959, "perfect_crystal's_ballistic_conductance_per_fOhm_m2": 2.22, "percent_of_channels_reflected": 64.1, "change_in_the_resistance_on_every_other_k_point_percent": -1.3}, "LAK": {"specific_resistance_fOhm_m2": 0.903, "conductance_per_fOhm_m2": 0.7404, "perfect_crystal's_ballistic_conductance_per_fOhm_m2": 2.23, "percent_of_channels_reflected": 66.9, "change_in_the_resistance_on_every_other_k_point_percent": -0.4}}, "range_across_methods_as_percent_of_their_mean": 11.4, "what_it_adds_to_a_via_of_10_by_10_nm_in_r²SCAN_ohm": 8.55}, "adhesion": {"Ti | upper Rh": {"work_of_adhesion_J_m2": {"r²SCAN": 5.65, "PBEsol": 5.91, "RPBE": 4.88}, "work_functions_of_the_parted_faces_in_r²SCAN_eV": {"lower half": 3.89, "upper half": 5.16}}}, "other_low_forms": [{"r²SCAN_energy_over_the_given_form_J_m2": 0.014, "r²SCAN_specific_resistance_fOhm_m2": 0.885}], "with_copper_for_comparison": {"Cu(111) | 1 atomic plane of Ti(0001) | Cu(111)": {"specific_resistance_fOhm_m2": {"r²SCAN": 1.3, "PBEsol": 1.01, "LDA": 0.953}, "least_work_of_adhesion_J_m2": {"r²SCAN": 3.32, "PBEsol": 3.6, "RPBE": 2.77}, "notes": ["r²SCAN's resistance is with spin, and with moments of up to 1.1 μB at or near the film. Without spin the same structure has 0.985 fΩ m² (24% less). PBEsol kept moments too, so the value without spin needn't be the truer one."]}}, "bonds_and_charges_in_r²SCAN": {"lower Rh | Ti": {"spacing_of_the_two_first_layers_A": 2.06, "their_ranges_of_heights_A": [0.05, 0.0], "pairs_of_the_two_materials": {"Rh-Ti": {"shortest_A": 2.3, "within_3.44_A": {"per_nm2": 48.5, "mean_A": 2.72}}}, "atoms_at_the_interface": {"lower Rh": {"Rh": {"atoms": 16, "mean_bader_charge_e": -0.52, "mean_hirshfeld_moment_muB": -0.01}}, "Ti": {"Ti": {"atoms": 13, "mean_bader_charge_e": 1.31, "mean_hirshfeld_moment_muB": 0.01}}}}, "Ti | upper Rh": {"spacing_of_the_two_first_layers_A": 2.06, "their_ranges_of_heights_A": [0.0, 0.05], "pairs_of_the_two_materials": {"Ti-Rh": {"shortest_A": 2.3, "within_3.44_A": {"per_nm2": 48.5, "mean_A": 2.72}}}, "atoms_at_the_interface": {"Ti": {"Ti": {"atoms": 13, "mean_bader_charge_e": 1.31, "mean_hirshfeld_moment_muB": 0.01}}, "upper Rh": {"Rh": {"atoms": 16, "mean_bader_charge_e": -0.52, "mean_hirshfeld_moment_muB": -0.01}}}}, "the leads' deeper relaxed planes": {"lower Rh": {"Rh": {"atoms": 32, "mean_bader_charge_e": -0.01, "mean_hirshfeld_moment_muB": -0.07}}, "upper Rh": {"Rh": {"atoms": 32, "mean_bader_charge_e": -0.01, "mean_hirshfeld_moment_muB": -0.07}}}, "net_bader_charge_e_per_nm2": {"lower Rh": -8.6, "Ti": 17.2, "upper Rh": -8.6}}, "notes": ["r²SCAN found moments of up to 0.3 μB in the stack, 1.5 μB in the lower half and 0.4 μB in the upper half, counting the slab's far faces.", "PBEsol found moments of up to 0.8 μB in the lower half, counting the slab's far faces.", "RPBE found moments of up to 1.1 μB in the lower half, counting the slab's far faces."], "structure": {"about": "The relaxed slab. Its first 32 atoms and its next 32 are perfect crystal, which the lower and the upper lead continue.", "cell_A": [[10.6948, 0.0, 0.0], [-5.3474, 9.262, 0.0], [0.0, 0.0, 35.0]], "atoms_A": [["Rh", 5.347, 3.087, 8.7], ["Rh", 4.011, 5.403, 8.7], ["Rh", 2.674, 7.718, 8.7], ["Rh", 6.684, 0.772, 8.7], ["Rh", 8.021, 3.087, 8.7], ["Rh", 6.684, 5.403, 8.7], ["Rh", 5.347, 7.718, 8.7], ["Rh", 9.358, 0.772, 8.7], ["Rh", 0.0, 3.087, 8.7], ["Rh", -1.337, 5.403, 8.7], ["Rh", -2.674, 7.718, 8.7], ["Rh", 1.337, 0.772, 8.7], ["Rh", 2.674, 3.087, 8.7], ["Rh", 1.337, 5.403, 8.7], ["Rh", 0.0, 7.718, 8.7], ["Rh", 4.011, 0.772, 8.7], ["Rh", 4.011, 3.859, 6.5], ["Rh", 2.674, 6.175, 6.5], ["Rh", 1.337, 8.49, 6.5], ["Rh", 5.347, 1.544, 6.5], ["Rh", 6.684, 3.859, 6.5], ["Rh", 5.347, 6.175, 6.5], ["Rh", 4.011, 8.49, 6.5], ["Rh", 8.021, 1.544, 6.5], ["Rh", -1.337, 3.859, 6.5], ["Rh", -2.674, 6.175, 6.5], ["Rh", -4.011, 8.49, 6.5], ["Rh", 0.0, 1.544, 6.5], ["Rh", 1.337, 3.859, 6.5], ["Rh", 0.0, 6.175, 6.5], ["Rh", -1.337, 8.49, 6.5], ["Rh", 2.674, 1.544, 6.5], ["Rh", 5.339, 3.086, 26.123], ["Rh", 6.676, 0.771, 26.123], ["Rh", 2.665, 7.717, 26.123], ["Rh", 4.002, 5.402, 26.123], ["Rh", 2.665, 3.086, 26.123], ["Rh", 4.002, 0.771, 26.123], ["Rh", -0.009, 7.717, 26.123], ["Rh", 1.328, 5.402, 26.123], ["Rh", -0.009, 3.086, 26.123], ["Rh", 1.328, 0.771, 26.123], ["Rh", -2.682, 7.717, 26.123], ["Rh", -1.345, 5.402, 26.123], ["Rh", 8.013, 3.086, 26.123], ["Rh", 9.349, 0.771, 26.123], ["Rh", 5.339, 7.717, 26.123], ["Rh", 6.676, 5.402, 26.123], ["Rh", 4.002, 3.858, 28.324], ["Rh", 5.339, 1.542, 28.324], ["Rh", 1.328, 8.489, 28.324], ["Rh", 2.665, 6.173, 28.324], ["Rh", 1.328, 3.858, 28.324], ["Rh", 2.665, 1.542, 28.324], ["Rh", -1.345, 8.489, 28.324], ["Rh", -0.009, 6.173, 28.324], ["Rh", -1.345, 3.858, 28.324], ["Rh", -0.009, 1.542, 28.324], ["Rh", -4.019, 8.489, 28.324], ["Rh", -2.682, 6.173, 28.324], ["Rh", 6.676, 3.858, 28.324], ["Rh", 8.013, 1.542, 28.324], ["Rh", 4.002, 8.489, 28.324], ["Rh", 5.339, 6.173, 28.324], ["Rh", 9.34, 0.864, 15.346], ["Rh", 7.937, 3.052, 15.374], ["Rh", 6.682, 5.404, 15.363], ["Rh", 5.407, 7.773, 15.36], ["Rh", 1.308, 0.796, 15.36], ["Rh", 0.032, 3.101, 15.359], ["Rh", -1.323, 5.325, 15.361], ["Rh", -2.602, 7.667, 15.373], ["Rh", 3.94, 0.713, 15.346], ["Rh", 2.666, 3.052, 15.359], ["Rh", 1.422, 5.372, 15.347], ["Rh", 0.085, 7.611, 15.328], ["Rh", 6.547, 0.753, 15.326], ["Rh", 5.269, 3.113, 15.359], ["Rh", 4.018, 5.493, 15.374], ["Rh", 2.725, 7.847, 15.329], ["Rh", 7.979, 1.55, 13.071], ["Rh", 6.667, 3.868, 13.062], ["Rh", 5.36, 6.185, 13.062], ["Rh", 4.037, 8.515, 13.061], ["Rh", -0.01, 1.558, 13.072], ["Rh", -1.363, 3.849, 13.07], ["Rh", -2.675, 6.158, 13.062], ["Rh", -3.991, 8.476, 13.07], ["Rh", 2.664, 1.531, 13.072], ["Rh", 1.349, 3.861, 13.072], ["Rh", 0.003, 6.139, 13.062], ["Rh", -1.324, 8.454, 13.071], ["Rh", 5.311, 1.558, 13.06], ["Rh", 4.01, 3.886, 13.071], ["Rh", 2.696, 6.207, 13.072], ["Rh", 1.335, 8.491, 13.073], ["Rh", 6.671, 2.313, 10.871], ["Rh", 5.34, 4.636, 10.867], ["Rh", 4.011, 6.956, 10.871], ["Rh", 8.017, 0.0, 10.872], ["Rh", 9.349, 2.309, 10.87], ["Rh", -2.678, 4.625, 10.867], ["Rh", -4.007, 6.947, 10.867], ["Rh", 0.005, 0.006, 10.87], ["Rh", 1.334, 2.316, 10.868], ["Rh", -0.002, 4.621, 10.871], ["Rh", -1.332, 6.939, 10.87], ["Rh", 2.679, -0.002, 10.871], ["Rh", 3.999, 2.319, 10.872], ["Rh", 2.668, 4.64, 10.871], ["Rh", 1.335, 6.946, 10.872], ["Rh", 5.345, -0.002, 10.872], ["Ti", 4.714, 9.151, 17.411], ["Ti", -3.25, 8.84, 17.411], ["Ti", -0.484, 8.396, 17.411], ["Ti", 2.321, 6.968, 17.412], ["Ti", 5.354, 6.403, 17.412], ["Ti", -2.487, 6.053, 17.411], ["Ti", 0.213, 5.234, 17.412], ["Ti", 3.322, 4.35, 17.413], ["Ti", 6.478, 3.756, 17.412], ["Ti", -1.421, 3.023, 17.412], ["Ti", 1.333, 2.317, 17.412], ["Ti", 4.418, 1.827, 17.412], ["Ti", 7.506, 0.848, 17.412], ["Rh", 9.334, 0.862, 19.477], ["Rh", 5.4, 7.772, 19.463], ["Rh", 6.676, 5.403, 19.46], ["Rh", 7.931, 3.051, 19.45], ["Rh", 6.54, 0.752, 19.495], ["Rh", 2.718, 7.847, 19.497], ["Rh", 4.012, 5.493, 19.451], ["Rh", 5.263, 3.114, 19.464], ["Rh", 3.933, 0.712, 19.477], ["Rh", 0.078, 7.61, 19.496], ["Rh", 1.416, 5.371, 19.478], ["Rh", 2.66, 3.051, 19.465], ["Rh", 1.301, 0.795, 19.463], ["Rh", -2.609, 7.666, 19.45], ["Rh", -1.329, 5.323, 19.463], ["Rh", 0.027, 3.1, 19.465], ["Rh", 7.972, 1.549, 21.752], ["Rh", 4.03, 8.513, 21.763], ["Rh", 5.353, 6.183, 21.761], ["Rh", 6.66, 3.867, 21.761], ["Rh", 5.304, 1.557, 21.762], ["Rh", 1.327, 8.49, 21.751], ["Rh", 2.689, 6.206, 21.752], ["Rh", 4.003, 3.885, 21.753], ["Rh", 2.657, 1.53, 21.751], ["Rh", -1.332, 8.453, 21.752], ["Rh", -0.004, 6.138, 21.762], ["Rh", 1.342, 3.86, 21.752], ["Rh", -0.018, 1.556, 21.752], ["Rh", -3.999, 8.475, 21.753], ["Rh", -2.682, 6.156, 21.761], ["Rh", -1.37, 3.847, 21.754], ["Rh", 6.663, 2.312, 23.952], ["Rh", 8.009, -0.001, 23.952], ["Rh", 4.003, 6.955, 23.953], ["Rh", 5.332, 4.635, 23.956], ["Rh", 3.991, 2.318, 23.952], ["Rh", 5.337, -0.003, 23.952], ["Rh", 1.327, 6.945, 23.951], ["Rh", 2.66, 4.639, 23.953], ["Rh", 1.326, 2.314, 23.956], ["Rh", 2.671, -0.003, 23.953], ["Rh", -1.34, 6.938, 23.953], ["Rh", -0.01, 4.62, 23.953], ["Rh", 9.341, 2.307, 23.953], ["Rh", -0.003, 0.005, 23.953], ["Rh", -4.015, 6.946, 23.956], ["Rh", 8.009, 4.624, 23.956]]}, "run_times": ["r²SCAN relaxation of a bulk crystal, in our DFT code, 2 runs (1 to 2 atoms): 4 to 5 s each on 8 vCPUs (AMD EPYC).", "r²SCAN relaxation of the bulk crystals on their common plane lattice, in our DFT code (1 atoms): 22 s on 8 vCPUs (AMD EPYC).", "search for the stack's forms with the learned potentials PET-MAD-XS and PET-MAD, 2 runs (173 atoms): 710 to 1,013 s each on 16 vCPUs (AMD EPYC).", "r²SCAN relaxation of the stack, in our DFT code, 7 runs (170 to 173 atoms): 260 to 468 s each on 32 vCPUs (AMD EPYC, Intel Xeon).", "r²SCAN single point of a strained bulk crystal, in our DFT code (1 atoms): 17 s on 8 vCPUs (AMD EPYC).", "r²SCAN single point, in our DFT code, 2 runs (173 atoms): 5,016 to 6,888 s each on 32 vCPUs (AMD EPYC, Intel Xeon).", "r²SCAN relaxation of one of the parted halves, in our DFT code, 2 runs (80 to 93 atoms): 118 to 1,252 s each on 16 vCPUs (Intel Xeon).", "r²SCAN single point, in our DFT code, 2 runs (80 to 93 atoms): 3,438 to 11,492 s each on 16 vCPUs (Intel Xeon).", "r²SCAN relaxation of one of the parted halves, in our DFT code (93 atoms): 42 s on one H100.", "r²SCAN single point, in our DFT code (93 atoms): 183 s on one H100.", "PBEsol relaxation of a bulk crystal, in our DFT code (1 atoms): 9 s on 8 vCPUs (AMD EPYC).", "PBEsol single point, in our DFT code, 3 runs (80 to 173 atoms): 18 to 53 s each on one H100.", "RPBE relaxation of a bulk crystal, in our DFT code (1 atoms): 6 s on 8 vCPUs (AMD EPYC).", "RPBE single point, in our DFT code, 3 runs (80 to 173 atoms): 20 to 40 s each on one H100.", "r²SCAN transmission in our DFT code, 2 runs (333 atoms): 208 to 210 s each on one H100.", "PBEsol transmission in our DFT code (333 atoms): 169 s on one H100.", "LAK transmission in our DFT code (333 atoms): 279 s on one H100."]}